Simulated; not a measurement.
{"formula": "CaMnO3", "space_group": "Pnma", "property": "phonon spectrum", "method": {"name": "harmonic phonons by finite displacements in r²SCAN+U", "program": "The DFT code for the forces and phonopy 4.13 for the interpolation, with our own scripts for the force constants and sums", "known_error": "In our tests of r²SCAN on magnetic insulators, mostly with a U, the highest optical frequency at Γ, without any longitudinal shift, was typically 1% from the measured one and at worst 35% (17 crystals), and the entropy, which lacks the spins' part, up to 22% too low (4)."}, "notes": ["The force constants are from frozen waves at 12 distinct wavevectors, on a superlattice that is at least 10 Å across.", "The LO–TO splitting is from Born charges and ε∞ found by perturbation theory with PBEsol+U, on the crystal as relaxed in PBEsol+U, with a U of 3.9 eV on Mn, so the longitudinal modes and the highest frequency are less sure than the rest.", "The sums over the modes are given whether or not the crystal survives to each temperature, and leave out anharmonicity, thermal expansion and the spins' part.", "An instability between the calculated wavevectors could be missed, as could a weak one to a uniform strain.", "The Debye temperature is that of a Debye spectrum with the same mean frequency, and can lie far from the usual one, which rests on the sound waves.", "The dispersion's lines are in the reciprocal axes of the conventional cell, and run from Γ up to the wave that doubles the primitive cell. A point with * is interpolated, which is least sure for the lowest branches, and can make a real mode imaginary. At ζ = 0 the longitudinal modes have their shift for that direction.", "Wavevectors q are in the reciprocal axes of the conventional cell.", "The remaining notes are on the crystal's structure and ground state.", "In our tests on oxides, the gap in r²SCAN with a U missed measured ones by 0.5 eV on average, and was about as often too wide as too narrow.", "r²SCAN+U can choose the wrong magnetic order, or give one to a crystal that really has none."], "structure": {"cell": {"a": 5.281, "b": 7.433, "c": 5.248}, "sites": [["Ca", "4c", 0.0381, 0.25, 0.4929], ["Mn", "4a", 0, 0, 0], ["O", "4c", 0.4879, 0.25, 0.5697], ["O", "8d", 0.2121, 0.5361, 0.7112]], "relaxed_in": "r²SCAN+U (U = 1.7 eV on Mn)", "starting_structure": "a calculated one from the Materials Project"}, "values": {"has_imaginary_modes": false, "highest_frequency_cm-1": 771, "optical_frequencies_at_gamma_cm-1": [152, 161, 176, 178, 180, 184, 192, 193, 194, 204, 227, 229, 238, 241, 246, 248, 262, 266, 275, 283, 285, 286, 288, 297, 317, 335, 337, 339, 342, 355, 369, 380, 381, 382, 413, 416, 417, 422, 445, 454, 466, 466, 474, 485, 497, 498, 517, 526, 537, 543, 556, 588, 594, 594, 722, 736, 764], "frequencies_at_zone_boundary_cm-1": {"q = (0, 1/2, 0)": [106, 106, 111, 111, 170, 170, 181, 181, 186, 186, 201, 201, 214, 214, 229, 229, 251, 251, 253, 253, 260, 260, 279, 279, 292, 292, 320, 320, 332, 332, 354, 354, 371, 371, 387, 387, 406, 406, 413, 413, 445, 445, 459, 459, 483, 483, 497, 497, 521, 521, 541, 541, 575, 575, 591, 591, 740, 740, 756, 756], "q = (1/2, 0, 1/2)": [118, 118, 141, 141, 166, 166, 184, 184, 187, 187, 191, 191, 201, 201, 221, 221, 250, 250, 278, 278, 282, 282, 288, 288, 298, 298, 312, 312, 339, 339, 345, 345, 372, 372, 393, 393, 396, 396, 415, 415, 453, 453, 455, 455, 478, 478, 497, 497, 509, 509, 527, 527, 536, 536, 596, 596, 711, 711, 743, 743], "q = (0, 1/2, 1/2)": [121, 121, 145, 145, 151, 151, 175, 175, 188, 188, 197, 197, 235, 235, 240, 240, 251, 251, 256, 256, 283, 283, 301, 301, 310, 310, 315, 315, 354, 354, 368, 368, 381, 381, 395, 395, 405, 405, 410, 410, 434, 434, 438, 438, 501, 501, 505, 505, 568, 568, 570, 570, 578, 578, 583, 583, 756, 756, 758, 758], "q = (0, 0, 1/2)": [122, 122, 143, 143, 149, 149, 169, 169, 192, 192, 207, 207, 223, 223, 236, 236, 251, 251, 253, 253, 270, 270, 290, 290, 297, 297, 329, 329, 351, 351, 353, 353, 391, 391, 392, 392, 397, 397, 417, 417, 436, 436, 440, 440, 506, 506, 514, 514, 521, 521, 562, 562, 576, 576, 586, 586, 742, 742, 756, 756], "q = (1/2, 1/2, 0)": [129, 129, 129, 129, 156, 156, 156, 156, 193, 193, 193, 193, 244, 244, 244, 244, 265, 265, 265, 265, 300, 300, 300, 300, 320, 320, 320, 320, 352, 352, 352, 352, 382, 382, 382, 382, 416, 416, 416, 416, 442, 442, 442, 442, 487, 487, 487, 487, 574, 574, 574, 574, 578, 578, 578, 578, 756, 756, 756, 756], "q = (1/2, 0, 0)": [131, 131, 146, 146, 150, 150, 167, 167, 182, 182, 210, 210, 213, 213, 244, 244, 248, 248, 264, 264, 273, 273, 301, 301, 322, 322, 322, 322, 346, 346, 364, 364, 378, 378, 380, 380, 393, 393, 438, 438, 441, 441, 450, 450, 477, 477, 506, 506, 519, 519, 568, 568, 583, 583, 584, 584, 740, 740, 754, 754], "q = (1/2, 1/2, 1/2)": [144, 144, 144, 144, 150, 150, 150, 150, 189, 189, 189, 189, 232, 232, 232, 232, 257, 257, 257, 257, 280, 280, 280, 280, 330, 330, 330, 330, 340, 340, 340, 340, 386, 386, 386, 386, 410, 410, 410, 410, 444, 444, 444, 444, 495, 495, 495, 495, 519, 519, 519, 519, 587, 587, 587, 587, 737, 737, 737, 737]}, "dispersion_cm-1": {"(ζ, 0, 0)": {"ζ = 0": [0, 0, 0, 152, 161, 176, 178, 184, 185, 192, 193, 194, 204, 227, 229, 238, 243, 246, 248, 262, 266, 282, 283, 285, 288, 297, 311, 317, 335, 339, 342, 355, 369, 379, 381, 382, 413, 416, 417, 422, 441, 445, 454, 466, 474, 478, 485, 497, 498, 526, 529, 543, 556, 588, 593, 594, 690, 722, 736, 764], "ζ = 1/4*": [76, 81, 116, 149, 161, 164, 175, 177, 185, 194, 208, 209, 215, 217, 218, 233, 237, 244, 256, 261, 271, 276, 293, 297, 312, 317, 319, 326, 333, 347, 359, 368, 374, 376, 378, 380, 400, 411, 414, 426, 435, 448, 458, 465, 469, 472, 497, 503, 521, 527, 534, 541, 561, 589, 596, 597, 710, 727, 744, 769], "ζ = 1/2": [131, 131, 146, 146, 150, 150, 167, 167, 182, 182, 210, 210, 213, 213, 244, 244, 248, 248, 264, 264, 273, 273, 301, 301, 322, 322, 322, 322, 346, 346, 364, 364, 378, 378, 380, 380, 393, 393, 438, 438, 441, 441, 450, 450, 477, 477, 506, 506, 519, 519, 568, 568, 583, 583, 584, 584, 740, 740, 754, 754]}, "(0, ζ, 0)": {"ζ = 0": [0, 0, 0, 152, 161, 176, 178, 180, 184, 192, 194, 196, 204, 229, 232, 238, 241, 246, 248, 262, 266, 275, 283, 285, 286, 288, 317, 326, 335, 337, 339, 355, 369, 379, 381, 382, 401, 413, 417, 422, 445, 454, 463, 466, 466, 474, 485, 497, 507, 517, 526, 537, 556, 588, 593, 594, 701, 722, 736, 764], "ζ = 1/4*": [56, 58, 97, 142, 148, 174, 179, 179, 182, 192, 196, 204, 217, 223, 234, 236, 240, 241, 256, 263, 265, 269, 281, 289, 289, 290, 298, 323, 328, 343, 350, 359, 367, 376, 379, 397, 404, 405, 414, 416, 444, 450, 461, 463, 471, 481, 493, 510, 511, 520, 531, 533, 552, 589, 593, 593, 718, 735, 741, 765], "ζ = 1/2": [106, 106, 111, 111, 170, 170, 181, 181, 186, 186, 201, 201, 214, 214, 229, 229, 251, 251, 253, 253, 260, 260, 279, 279, 292, 292, 320, 320, 332, 332, 354, 354, 371, 371, 387, 387, 406, 406, 413, 413, 445, 445, 459, 459, 483, 483, 497, 497, 521, 521, 541, 541, 575, 575, 591, 591, 740, 740, 756, 756]}, "(0, 0, ζ)": {"ζ = 0": [0, 0, 0, 152, 161, 176, 179, 180, 184, 192, 193, 194, 204, 227, 229, 240, 241, 246, 248, 262, 266, 275, 285, 286, 288, 297, 316, 327, 335, 337, 339, 342, 369, 379, 381, 382, 408, 413, 416, 417, 445, 454, 466, 466, 474, 485, 497, 498, 500, 517, 526, 537, 543, 588, 593, 594, 692, 722, 736, 764], "ζ = 1/4": [74, 78, 123, 157, 158, 168, 170, 173, 174, 203, 205, 206, 212, 215, 217, 232, 236, 243, 250, 252, 267, 272, 284, 303, 309, 316, 323, 326, 344, 354, 359, 363, 364, 364, 390, 392, 403, 412, 416, 417, 430, 445, 448, 455, 484, 500, 508, 509, 521, 523, 537, 545, 554, 584, 592, 593, 735, 737, 740, 764], "ζ = 1/2": [122, 122, 143, 143, 149, 149, 169, 169, 192, 192, 207, 207, 223, 223, 236, 236, 251, 251, 253, 253, 270, 270, 290, 290, 297, 297, 329, 329, 351, 351, 353, 353, 391, 391, 392, 392, 397, 397, 417, 417, 436, 436, 440, 440, 506, 506, 514, 514, 521, 521, 562, 562, 576, 576, 586, 586, 742, 742, 756, 756]}}, "density_of_states": {"bin_width_cm-1": 40, "percent_of_modes": [0, 0, 2, 7, 9, 9, 9, 7, 8, 10, 7, 5, 7, 6, 6, 0, 0, 0, 5, 1]}, "mean_frequency_cm-1": 368, "mean_frequency_by_element_cm-1": {"Ca": 223, "Mn": 325, "O": 430}, "debye_temperature_of_the_mean_frequency_K": 705, "widest_gap_cm-1": 85, "branch_groups": [{"branches": 56, "range_cm-1": [0, 605], "kinetic_energy_percent": {"O": 58, "Ca": 21, "Mn": 21}}, {"branches": 4, "range_cm-1": [690, 771], "kinetic_energy_percent": {"O": 93}}], "zero_point_energy_meV_per_atom": 68.4, "vibrational_free_energy_meV_per_atom": {"50 K": 68, "100 K": 68, "200 K": 61, "298 K": 47, "600 K": -31, "1000 K": -190}, "vibrational_entropy_J_per_K_mol_atoms": {"50 K": 0.4, "100 K": 2.8, "200 K": 10.1, "298 K": 16.8, "600 K": 31.8, "1000 K": 43.9}, "isochoric_heat_capacity_J_per_K_mol_atoms": {"50 K": 1.4, "100 K": 6.3, "200 K": 14.7, "298 K": 19.0, "600 K": 23.1, "1000 K": 24.3}, "isochoric_specific_heat_at_298_K_J_per_g_K": 0.664, "mean_on_site_force_constant_N_per_m": {"Ca": 136, "Mn": 393, "O": 200}, "rms_displacement_along_one_axis_at_298_K_Å": {"Ca": 0.075, "Mn": 0.051, "O": 0.074}, "rms_displacement_along_one_axis_at_0_K_Å": {"Ca": 0.046, "Mn": 0.034, "O": 0.055}, "rms_displacement_by_axis_at_298_K_Å": {"Ca": {"a": 0.077, "b": 0.074, "c": 0.075}, "Mn": {"a": 0.051, "b": 0.051, "c": 0.051}, "O": {"a": 0.076, "b": 0.074, "c": 0.072}}}, "measured": ["Measured: Debye temperature 490 K (orthorhombic distorted perovskite, ceramic, calorimetric, from T^3 term, 3-10 K, thermal-relaxation calorimetry).", "Measured: Debye temperature 648 K (calorimetric, from fit to heat capacity near 200 K)."], "ground_state": {"method": "r²SCAN+U", "program": "dft", "energy_above_hull_meV_per_atom": 12, "magnetic_order": "antiferromagnetic"}, "notes_on_the_results": {"notes": ["The optical frequencies at Γ are without the shift of the longitudinal modes, which takes none above the highest.", "The zone's boundary is listed only where a wave doubles the cell. The softest mode there has 36% of its kinetic energy on Mn, 33% on Ca and 32% on O, and moves the atoms mostly along c.", "The forces are those of its calculated antiferromagnetic order at 0 K."]}, "run_times": {"this_property": ["r²SCAN+U single point, 81 runs (spin-polarised): from 25 s (20 atoms, 192 k-points) to 5.8 min (40 atoms, 96 k-points) on 16 vCPUs (AMD EPYC), summing to 2.1 h.", "r²SCAN+U single point, 34 runs (80 atoms, 48 k-points, spin-polarised): 3.2 to 4.3 min each on 16 vCPUs (AMD EPYC), summing to 2.0 h.", "PBEsol+U single point (20 atoms, 54 k-points, spin-polarised): 15 s on 4 vCPUs (AMD EPYC).", "PBEsol+U single point (20 atoms, 200 k-points, spin-polarised): 15 s on 16 vCPUs (AMD EPYC).", "PBEsol+U relaxation (20 atoms, 54 k-points, spin-polarised, 5 steps): 10 s on 16 vCPUs (AMD EPYC).", "PBEsol+U single point with band energies, 4 runs (20 atoms, 200 k-points, spin-polarised): from 13 s (bands at 6 k-points) to 24 s (bands at 105 k-points) on 16 vCPUs (AMD EPYC), summing to 76 s.", "PBEsol+U DFPT permittivity and Born charges with their ground state (20 atoms, 120 k-points, 800-point k-mesh for the field's response in a reduced basis, spin-polarised): 5.9 min on 32 vCPUs (AMD EPYC).", "phonopy, phonon spectrum and thermal properties from given force constants (20 atoms): 9 s on 4 vCPUs (Intel Xeon).", "phonopy, phonon density of states from given force constants (20 atoms): 3 s on 4 vCPUs (Intel Xeon).", "phonopy, phonon dispersion from given force constants (20 atoms): 2 s on 4 vCPUs (Intel Xeon).", "Together these used 69 vCPU-hours."]}}